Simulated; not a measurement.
{"formula": "Pt2ZnIn2", "space_group": "Immm", "property": "electric field gradients and quadrupole couplings", "method": {"name": "r²SCAN", "program": "dft", "known_error": "These runs use's own PAW data, which differ from the ground state's."}, "notes": ["The gradients are for atoms at rest. Vzz is the tensor's principal value of largest size. A coupling is the size of eQVzz/h, for the isotope's tabulated quadrupole moment Q (Stone, IAEA, INDC(NDS)-0833, 2021).", "Spin–orbit coupling is left out, which can move the gradients at and beside Pt and In. In our tests it moved some heavy elements' by next to nothing, and Bi's in Bi₂Se₃ by over half.", "We haven't compared a gradient at Pt with measurement, so the known error doesn't cover it."], "caution": "Some of these results are doubtful; see the notes after them.", "structure": {"cell": {"a": 4.133, "b": 5.562, "c": 7.942}, "sites": [["Pt", "4g", 0, 0.258, 0], ["Zn", "2b", 0, 0.5, 0.5], ["In", "4i", 0, 0, 0.3054]], "relaxed_in": "r²SCAN", "starting_structure": "a calculated one from the Alexandria database"}, "values": {"sites": {"Pt": {"Vzz_1e21_V_per_m2": -20.2, "asymmetry": 0.16, "Vzz_axis": "along b (towards a neighbouring Pt)"}, "Zn": {"Vzz_1e21_V_per_m2": 12.2, "asymmetry": 0.71, "isotope": "67Zn", "quadrupole_coupling_size_MHz": 36.1, "highest_NQR_line_MHz": 10.0}, "In": {"Vzz_1e21_V_per_m2": -6.65, "asymmetry": 0.42, "isotope": "115In", "quadrupole_coupling_size_MHz": 124, "highest_NQR_line_MHz": 20.4}}}, "ground_state": {"method": "r²SCAN", "program": "dft", "energy_above_hull_meV_per_atom": 60, "magnetic_order": "none"}, "notes_on_the_results": {"notes": ["By Löwdin's projections in the DFT code, Pt's d orbitals hold 9.14 electrons, and dxy + dx²−y² − (dxz + dyz)/2 − dz² is +0.08, with z along the axis of Vzz. These counts move charge from anions to cations, so they compare only between sites with like neighbours, and to about 0.03 electron. A positive imbalance makes Vzz more positive, but uneven p orbitals, which aren't counted, often outweigh it.", "The gradient at Pt is what is left of large parts that cancel.", "At Zn and In, a coarser mesh of k-points may change the gradient by up to a quarter, or by 0.04 × 10²¹ V/m² where it is small.", "The remaining notes are on the crystal's structure and ground state.", "Another structure of this formula, one from Alexandria in space group P-3m1, lies 28 meV per atom below the crystal."]}, "run_times": {"this_property": ["r²SCAN single point with electric field gradients (5 atoms, 4,608 k-points): 43 s on 4 vCPUs (Intel Xeon).", "r²SCAN single point with electric field gradients on a coarser k-mesh as a check (5 atoms, 2,048 k-points): 20 s on 4 vCPUs (Intel Xeon).", "r²SCAN single point (5 atoms, 1,152 k-points): 43 s on 4 vCPUs (Intel Xeon).", "Together these used 7.1 vCPU-minutes."]}}